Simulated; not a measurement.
{"what": "the N 1s XPS line, atom by atom", "series": ["the N 1s line in this stack, by the atom's bonds and depth, with typical atoms of the commonest and the most unlike bondings", "the N 1s line of N in each bonding at an interface, from that of the GaN there, by the stack"], "stack": "SiO₂ on GaN(1-100)", "model": "The clean cell has 269 atoms and is 12.7 × 10.4 Å in the plane. It repeats 13 Å of GaN and 12 Å of amorphous SiO₂, with no vacuum. In the plane the GaN has r²SCAN's lattice constant (a = 3.184 Å). The film is one small, fully bonded network of about 2.2 g/cm³, which stands in for the glass. Each face has seven Ga–O and seven N–Si bonds to the film. The cell is one of 48 networks that were annealed by switching bonds under a model of springs, with four H atoms on chosen sorts of site. The learned potential PET-MAD relaxed the lowest, and r²SCAN chose among eight for a low energy, a clean gap, a small field in the channel and a usual density. The cell was aged until 47 anneals and pushes with PET-MAD proposed nothing that r²SCAN put 0.01 eV lower. r²SCAN then relaxed its atoms and its period. A real interface has many local structures, and this is only one.", "method": "XPS binding energies by ΔSCF in VASP 6.6.1, with plane waves to 420 eV and PAW potentials, in the screened hybrid HSE06, the meta-GGA r²SCAN and the GGA PBEsol, each self-consistent. A binding energy is the total energy with one core electron taken from one atom, less the ground state's, with the atoms held. The valence electrons relax about the hole. The hole is spherical and has no spin, and the other core electrons are frozen, so there are no multiplets, spin–orbit splittings, satellites or widths. The structures were relaxed beforehand in our DFT code's HSE06. The runs have the one k-point (¼, ¼, ¼). The electron leaves the cell, and the hole's periodic images are removed by this study's own solution of Komsa and Pasquarello's model, with the layers' calculated optical permittivities. That leaves a lone hole at its nearest interface, with the thick layer on each side going on for ever, and with any layer of under 8.5 Å between them as it is. No layer has free carriers. The PAW files are Ga_d, H, N, O and Si_GW. VASP's warning from BRMIX comes once, as a charged cell's run starts from neutral atoms' densities, and is harmless there. Where mixing didn't settle, a run went on by direct minimisation, and any error from FEXCP is that first try's.", "known_errors": "Against measurements, this study's HSE06 values (r²SCAN's at metals) were off on average by 0.32 eV (28.4%) in 55 shifts of atoms at interfaces or defects (with the right sign in 50 of the 51 of 0.3 eV or more), 0.33 eV (12.1%) in 16 shifts between layers (with the right sign in 16 of the 16 of 0.3 eV or more) and 0.42 eV (42% of a typical shift of 1 eV) in 38 lines counted from another element's or from a metal's Fermi level. Our marks are 25% with nine right signs in ten for each of the first two groups, and 0.5 eV for the third. By those, the first misses. Without GeO₂'s values, whose miss led us to change Ge's PAW file, the first group was 0.29 eV (26.6%) off, and the first misses. 49 more measured values have no calculated one. A measured peak's assignment to a bonding is itself often inferred, and some were measured on another shell, as Ga's and Ge's 3d. As a test of the frozen core, HSE06's shifts between gas molecules were set against all-electron ΔSCF in PySCF: N 1s was, on average over 5 shifts, 0.07 eV (2%) off. In r²SCAN, a cell of twice the area moved six shifts in three clean stacks by up to 0.04 eV (4% of a shift of 1 eV), and a 4 × 4 mesh of k-points by up to 0.01. A shift between two layers includes this model's interface dipole. Its error can only be judged from the band offsets, which have the functional's own error too.", "conventions": "A shift is positive where the binding energy is higher, and counts from a layer's mean line in the clean stack: N 1s from that of the GaN. A mean line is that of the layer's regular inner atoms, with their mean initial state and the mean screening of up to three of them. A shift's initial-state part is that of the core's Kohn–Sham level in the ground state, and its final-state part is the rest, which comes from how the hole is screened. Each binding energy is calculated as a difference from the same line in a gas, and put on an absolute scale by the measured N 1s at 405.56 eV in NH₃ (as given in Huang, J. Chem. Theory Comput., 20, 7990, 2024). A shift uses no measured value. The valence edge of GaN is its bulk's, at the layer's middle in the clean stack, in each functional's own bands, and a crystal's includes spin–orbit coupling. Its distance from this cell's last filled level is our DFT code's, with r²SCAN's for PBEsol. A measurement from the Fermi level is higher by that level's height over the edge. An IAO charge is an atom's charge in our DFT code's intrinsic atomic orbitals, in HSE06, without the hole. Atoms keep their numbers in the clean stack. A depth counts from the plane that divides two layers, which an interface's own atoms can lie on either side of. Both interfaces are GaN(1-100) under SiO₂.", "mean_lines": [{"line": "N 1s", "layer": "GaN", "inner_atoms": 48, "of_which_a_hole_counts_in_the_mean": 1, "shift_eV": "the zero", "N 1s binding energy from the valence edge of GaN, eV": {"HSE06": 395.31, "r²SCAN": 395.77, "PBEsol": 396.25}, "standard_deviation_of_their_initial_state_shifts_in_PBEsol_eV": 0.05, "slope_of_the_layer's_initial_state_shifts_along_z_in_PBEsol_eV_per_nm": 0.0, "part of the line that is screening by the other layers, in the continuum model, eV": 0.05}], "atoms_with_a_hole": [{"atom": "N91", "place": "6.2 Å into the GaN from interface 1", "bonds_angstrom": {"Ga102": 1.938, "Ga73": 1.943, "Ga66": 1.949, "Ga89": 1.958}, "iao_charge": -0.85, "N 1s shift, eV": {"HSE06": 0.0, "r²SCAN": 0.0, "PBEsol": -0.01}, "parts_of_PBEsol's_shift_eV": {"initial_state": -0.01, "final_state": 0.0}}, {"atom": "N16", "place": "0.7 Å into the GaN from interface 2", "bonds_angstrom": {"Si175": 1.788, "Ga15": 1.956, "Ga29": 1.974, "Ga17": 2.005}, "iao_charge": -0.92, "N 1s shift, eV": {"HSE06": 0.41, "r²SCAN": 0.41, "PBEsol": 0.37}, "parts_of_PBEsol's_shift_eV": {"initial_state": 0.05, "final_state": 0.32}}, {"atom": "N2", "place": "0.7 Å into the GaN from interface 2", "bonds_angstrom": {"H164": 1.022, "Ga19": 1.952, "Ga1": 1.953, "Ga25": 1.964}, "iao_charge": -0.84, "N 1s shift, eV": {"HSE06": 1.04, "r²SCAN": 1.07, "PBEsol": 0.96}, "parts_of_PBEsol's_shift_eV": {"initial_state": 0.33, "final_state": 0.63}}, {"atom": "N23", "place": "1.7 Å into the GaN from interface 2", "bonds_angstrom": {"Ga34": 1.921, "Ga5": 1.946, "Ga1": 1.948, "Ga21": 1.951}, "iao_charge": -0.88, "N 1s shift, eV": {"HSE06": 0.0, "r²SCAN": 0.01, "PBEsol": 0.0}, "parts_of_PBEsol's_shift_eV": {"initial_state": -0.14, "final_state": 0.14}}], "agreement_of_the_functionals_on_those_shifts": {"margin": 0.1, "all methods": {"on_each_atom's_sign": {"agree": 2, "disagree": 0, "too_close_to_tell": 2}, "on_each_pair's_order": {"agree": 5, "disagree": 0, "too_close_to_tell": 1}}, "r²SCAN against HSE06": {"on_each_atom's_sign": {"agree": 2, "disagree": 0, "too_close_to_tell": 2}, "on_each_pair's_order": {"agree": 5, "disagree": 0, "too_close_to_tell": 1}, "mean_difference": 0.01, "mean_absolute_difference_as_percent_of_the_mean_size": 2.8, "mean_absolute_difference_in_changes_between_atoms_as_percent_of_their_mean_size": 2.8}, "PBEsol against HSE06": {"on_each_atom's_sign": {"agree": 2, "disagree": 0, "too_close_to_tell": 2}, "on_each_pair's_order": {"agree": 5, "disagree": 0, "too_close_to_tell": 1}, "mean_difference": -0.0325, "mean_absolute_difference_as_percent_of_the_mean_size": 9.0, "mean_absolute_difference_in_changes_between_atoms_as_percent_of_their_mean_size": 7.6}}, "PBEsol's initial-state shifts of all the N atoms, with no hole": [{"layer": "GaN", "bonded_to": "four Ga", "atoms": 64, "mean_eV": -0.03, "range_eV": [-0.34, 0.15]}, {"layer": "GaN", "bonded_to": "three Ga and one H", "atoms": 2, "mean_eV": 0.31, "range_eV": [0.29, 0.33]}, {"layer": "GaN", "bonded_to": "three Ga and one Si", "atoms": 14, "mean_eV": 0.03, "range_eV": [-0.47, 0.66]}], "median minutes for one hole on 32 CPUs, with each functional starting from the last one's orbitals": {"PBEsol": 6.6, "r²SCAN": 6.8, "HSE06": 56.6}, "run_times": ["single points of the ground state in VASP, in PBEsol, then r²SCAN, then HSE06 (269 atoms): 4,756 s on 32 vCPUs (AMD EPYC).", "single points with a core hole in VASP, in PBEsol, then r²SCAN, then HSE06, 4 runs (269 atoms): 3,647 to 4,458 s each on 32 vCPUs (AMD EPYC, Intel Xeon)."]}